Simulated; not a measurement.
{"formula": "Ca2Ni4IrSb3", "space_group": "P-4m2", "property": "Mössbauer parameters", "of": {"nucleus": "121Sb"}, "method": {"name": "r²SCAN", "program": "dft", "known_error": "In our tests its isomer shifts missed 16 measured ones by 0.5 mm/s on average, and its quadrupole couplings missed 83 measured ones of various elements, three of them Sb's, by 10% in the median."}, "notes": ["The parameters are for atoms at rest. Velocities are for the γ ray of 37.13 keV. The coupling is eQVzz, for the ground level's tabulated quadrupole moment Q of −543 mb (Stone, IAEA, INDC(NDS)-0833, 2021). A site's number counts its element's sites in the structure's order.", "The hyperfine field rests on the calculated magnetic order, leaves out its orbital and dipolar parts, and isn't given as a value. At Sb in Pd₂MnSb it was 15% too large (Phys. Rev. C 13, OSTI 7362589).", "The isomer shift is against InSb, from the density at the nucleus by a straight line that is fitted to the measured shifts of 16 sites. In our tests that line put InSb itself at +0.47 mm/s, and not at zero. How well it ranks similar crystals hasn't been tested.", "Spin–orbit coupling is left out, which can move the gradients at and beside Ir and Sb. In our tests it moved some heavy elements' by next to nothing, and Bi's in Bi₂Se₃ by over half.", "The gradients are those of the magnetic state, whose order, uneven filling of the orbitals or slight distortion can give a site a gradient or an asymmetry that the structure's symmetry forbids.", "The remaining notes are on the crystal's structure and ground state.", "The magnetic orders were compared without spin–orbit coupling, which is strong on Ir, and can change which is lowest."], "caution": "The crystal's structure or ground state is in some doubt; see the notes after the results.", "structure": {"cell": {"a": 4.22, "c": 10.377}, "sites": [["Ca", "2g", 0, 0.5, 0.2525], ["Ni", "1a", 0, 0, 0], ["Ni", "1b", 0.5, 0.5, 0], ["Ni", "2g", 0, 0.5, 0.6279], ["Ir", "1c", 0.5, 0.5, 0.5], ["Sb", "1d", 0, 0, 0.5], ["Sb", "2g", 0, 0.5, 0.8683]], "relaxed_in": "r²SCAN", "starting_structure": "a calculated one from the Alexandria database"}, "values": {"sites": {"Sb1": {"isomer_shift_mm_per_s": 1.73, "quadrupole_coupling_mm_per_s": 3.74, "Vzz_1e21_V_per_m2": -8.54, "asymmetry": 0, "Vzz_axis": "along c", "contact_hyperfine_field_T": null}, "Sb2": {"isomer_shift_mm_per_s": 2.09, "quadrupole_coupling_mm_per_s": -0.2, "Vzz_1e21_V_per_m2": 0.46, "asymmetry": 0.13, "Vzz_axis": "at right angles to c", "contact_hyperfine_field_T": null}}, "mean_isomer_shift_mm_per_s": 1.97}, "ground_state": {"method": "r²SCAN", "program": "dft", "energy_above_hull_meV_per_atom": 80, "magnetic_order": "ferromagnetic", "kind_of_order_is_decided_in_this_method": false}, "notes_on_the_results": {"notes": ["At Sb1 the calculation gives a contact hyperfine field of +14.8 T, counted as positive along the crystal's net spin moment.", "At Sb2 the calculation gives a contact hyperfine field of +6.3 T, counted as positive along the crystal's net spin moment.", "By Löwdin's projections, Sb1's valence shell holds 1.58 s and 3.67 p electrons, of which the p orbital along the axis of Vzz holds 1.27 electrons, and the two across it 1.20 each on average; Sb2's valence shell holds 1.57 s and 3.88 p electrons, of which the p orbital along the axis of Vzz holds 1.30 electrons, and the two across it 1.29 each on average. These counts move charge from anions to cations, so they compare only between sites with like neighbours, and to about 0.03 electron. In our tests an imbalance of under 0.2 electron followed the gradient poorly. In a few test crystals an s electron was worth about −19 mm/s of shift, and a p electron +1.", "The remaining notes are on the crystal's structure and ground state.", "The magnetic order is undecided, since the lowest states are too close to rank with confidence. DFT often gives a metal weak moments that the real one lacks, so this one's may not be real."]}, "run_times": {"this_property": ["r²SCAN single point with electric field gradients, 2 runs (10 atoms, spin-polarised): 1.8 min (968 k-points) and 3.8 min (2,250 k-points) on 16 vCPUs (Intel Xeon).", "r²SCAN single point (10 atoms, 576 k-points, spin-polarised): 92 s on 16 vCPUs (Intel Xeon).", "Together these used 1.9 vCPU-hours."]}}